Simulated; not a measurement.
{"formula": "LaEuCuO4", "space_group": "I4mm", "property": "magnetic ground state among collinear orders", "method": {"name": "r²SCAN+U (U = 3 eV on Cu)", "program": "dft", "known_error": "It can choose the wrong order, or give one to a crystal that really has none, and on three antiferromagnets of divalent Cu in our tests, r²SCAN with a U made the strongest coupling 1.3 to 1.9 times the measured one. Its competing phases and elements may have used any of our builds. Put on one zero, their energies agreed within 0.13 meV per atom in nine of ten, but about one magnetic run in fifty ended in another state."}, "notes": ["The moments are spins alone, and a site's is that within a sphere whose radius is about 0.4 of its atom's shortest bond.", "r²SCAN puts Eu's filled 4f levels too high, which narrows the gap of a compound of divalent Eu or closes it, and its volume can be 5% too small. It also binds trivalent Eu too weakly, by about 0.6 eV for each Eu atom beyond its usual error, in our test against measurement.", "Beside the open 4f shell of trivalent Ce, Eu or Yb, the gap in r²SCAN+U usually opens at the 4f levels, and was 4 to 8 times too narrow in our tests on five oxides."], "caution": "Some of these results are doubtful; see the notes after them.", "structure": {"cell": {"a": 3.946, "c": 12.267}, "sites": [["La", "2a", 0, 0, 0], ["Eu", "2a", 0, 0, 0.2967], ["Cu", "2a", 0, 0, 0.6573], ["O", "4b", 0, 0.5, 0.1555], ["O", "4b", 0, 0.5, 0.3955]], "relaxed_in": "r²SCAN+U (U = 3 eV on Cu)", "starting_structure": "a calculated one, made by putting other elements into a structure from the Materials Project or the Crystallography Open Database and relaxing it with the learned potential PET-OMat"}, "values": {"magnetic_order": "antiferromagnetic", "kind_of_order_is_decided_in_this_method": true, "net_moment_μB_per_formula_unit": 0.0, "site_moments_μB": {"Eu": [5.97, -5.97], "Cu": [0.56, -0.56]}, "list_of_orders": [{"order": "the ground state's order (spins opposed in all of the Cu–Cu pairs at 3.95 Å, half at 6.74 Å, half of the Cu–Eu pairs at 3.27 Å and none at 4.42 Å)", "energy_meV_per_magnetic_atom": -82}, {"order": "spins opposed in all of the Cu–Cu pairs at 3.95 Å, half at 6.74 Å, half of the Cu–Eu pairs at 3.27 Å and all at 4.42 Å", "energy_meV_per_magnetic_atom": -82}, {"order": "spins opposed in half of the Cu–Cu pairs at 3.95 Å, half at 6.74 Å, half of the Cu–Eu pairs at 3.27 Å and none at 4.42 Å", "energy_meV_per_magnetic_atom": -38}, {"order": "Cu opposed to Eu (spins opposed in none of the Cu–Cu pairs at 3.95 Å, none at 6.74 Å, all of the Cu–Eu pairs at 3.27 Å and all at 4.42 Å) (0.4 μB on Cu)", "energy_meV_per_magnetic_atom": -7.6}, {"order": "parallel spins (0.4 μB on Cu)", "energy_meV_per_magnetic_atom": 0}]}, "ground_state": {"method": "r²SCAN+U", "program": "dft", "energy_above_hull_meV_per_atom": 0}, "notes_on_the_results": {"notes": ["By their coarse meshes of k-points, the list's energies can be several meV off.", "Its Eu has a moment of about 6 μB, which marks it as trivalent, or nearly so. The real trivalent ion has no moment in its ground state, since its orbital moment, which is left out here, cancels its spin. r²SCAN+U also puts its one empty majority-spin 4f level at or just above the Fermi level, which closes any real gap or makes it far too narrow.", "Cu spins are opposed in all of the Cu–Cu pairs at 3.95 Å and in none at 5.58 Å. Eu spins are opposed in all of the Eu–Eu pairs at 3.95 Å and in none at 5.58 Å. The spins form alternating (110) layers, 2.8 Å apart. The pairs of Cu spins that O bridges at over 140° are Cu–O–Cu at 3.95 Å (179°), all opposed.", "This is the lowest state found from nine collinear starts. The list's distances and energies, per Eu or Cu atom, are from rougher runs with fewer k-points, on the structure relaxed from parallel spins. With the full k-points, and relaxed only where that promised a gain, this state lies 83 meV per Eu or Cu atom below parallel spins. Relaxing this order promised next to no gain, so its structure is the one to which the parallel start relaxed. The list leaves out further states, from −38 up. In the list, the states at −7.6 and 0 are metals.", "The electrons with a U may settle in several states, and this is the lowest that a search found in this cell."]}}